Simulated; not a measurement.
{"formula": "MgPdSb", "space_group": "F-43m", "property": "surface energy and work function", "of": {"face": "(1 0 0)", "termination": "half a plane of Pd, with MgSb at 1.57 Å beneath it as cut"}, "method": {"name": "r²SCAN on a slab", "program": "dft", "known_error": "In our r²SCAN tests, work functions were 0.2 eV too low on average and up to 0.7 (37 faces of 16 crystals), and five elements' mean surface energies within 21% of measurement; compounds' are untested."}, "notes": ["The surface stress is rough: in our test on one face of a metal, it went from 0.8 to 1.9 N/m with the mesh and the thickness.", "The cut leaves half of one plane on each side, and a face that ends in a whole plane can have very different values.", "The cut breaks 10.1 Mg–Pd (2.73 Å), 10.1 Mg–Sb (3.15 Å) and 10.1 Pd–Sb (2.73 Å) bonds per nm², for the two new faces together.", "The slab is bare and stoichiometric. A learned potential (PET-OMat) chose its cut and starting positions, from which r²SCAN relaxed it. A reconstruction may have been missed, and no other thickness was tried.", "The values leave out spin–orbit coupling."], "values": {"surface_energy_J_per_m2": 1.03, "work_function_eV": 4.3, "tensile_surface_stress_averaged_over_directions_N_per_m": 0.5, "outer_atoms_move_out_from_slab_middle_A": {"Pd": -0.34}}, "structure": {"cell": {"a": 6.295}, "sites": [["Mg", "4a", 0, 0, 0], ["Pd", "4c", 0.25, 0.25, 0.25], ["Sb", "4b", 0.5, 0.5, 0.5]], "relaxed_in": "r²SCAN", "starting_structure": "a calculated one from the Materials Project", "slab": {"atoms": 30, "thickness_A": 15.7, "surface_cell": {"a": 6.29, "b": 6.29, "gamma": 90.0}}}, "ground_state": {"method": "r²SCAN", "program": "dft", "energy_above_hull_meV_per_atom": 0, "magnetic_order": "none"}, "notes_on_the_results": {"notes": ["Another cut of this face gives 1.05 J/m², as the mean of its two sides."]}, "run_times": {"this_property": ["The learned potential PET-OMat, first guess at the structure, which DFT may not use (3 atoms): 9 s on 4 vCPUs (AMD EPYC).", "The learned potential PET-OMat, screening and relaxations of candidate slabs, 3 runs (at most 112 atoms): from 26 s (1 face) to 72 s (7 faces) on 16 vCPUs (Intel Xeon), summing to 2.1 min.", "r²SCAN relaxation in a fixed cell, 4 runs (cell with vacuum): from 12 s (12 atoms, 81 k-points, 4 steps) to 55 s (30 atoms, 36 k-points, 4 steps) on 16 vCPUs (AMD EPYC), summing to 2.3 min.", "r²SCAN single point, 3 runs (cell with vacuum): from 25 s (15 atoms, 169 k-points) to 53 s (30 atoms, 81 k-points) on 16 vCPUs (AMD EPYC), summing to 2.1 min.", "r²SCAN single point, 5 runs: from 38 s (12 atoms, 169 k-points, cell with vacuum) to 90 s (3 atoms, 3,510 k-points) on 4 vCPUs (AMD EPYC), summing to 5.0 min.", "Together these used 2.1 vCPU-hours.", "These runs were for 4 cuts of its faces together."]}}